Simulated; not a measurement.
{"material": "amorphous B₅₅Si₂₄N₂₁ at 2.446 g/cm³", "family": "covalent amorphous films", "design": {"base": "B", "second": "N", "second_percent": 21, "third": "Si", "third_percent": 24, "fourth": null, "fourth_percent": 0, "packing": 91}, "nominal_atomic_percent": {"B": 55.0, "N": 21.0, "Si": 24.0}, "method": "One cell of this glass, which learned potentials quenched from the melt and DFT then relaxed. One cell's values scatter about the glass's. Springs hindered gas molecules from forming while it was hot, and where there is Si they also hinder any O from bonding to C or H. The density is an input. So fast a quench leaves far more dangling bonds than a real film has, and the composition may really crystallise or unmix. VASP then calculated the cells in r²SCAN+rVV10 at one k-point, without spin. A cell counts as relaxed if no force is over 0.15 eV/Å. A learned potential proposes how the ions follow a strain or a field, and directions in which it slides are pinned. That can leave one cell's modulus a fifth too high. The moduli are Voigt's averages, an upper bound. Neighbours are counted within 0.4 Å of the sum of their covalent radii but not across four-membered rings, and their means are over the atoms other than hydrogen. The mean bond length averages each kind of bond's median, and leaves out bonds to hydrogen. The formation energy is from the elements' crystals and molecules, whose runs had their own cutoff and k-meshes, with no correction. The electrons' responses are plain r²SCAN's. The spectrum is of independent electrons on a finer mesh, with the empty bands raised by HSE06's shift. The index is at 633 nm, from ε∞ in a finite field, with that spectrum's dispersion. A defect's absorption can pull a cell's index below √ε∞.", "check_against_measurements": {"summary": "Against measurements on deposited films, at their measured densities, this method's mean error, and its root-mean-square error in a change, were: Young's modulus 15% high and 31% (9 cases, and 4 with no value); index 31% high and 76% (10 cases, and 7 with no value); dielectric constant κ 4% low and 23% (13 cases, and 1 with no value). Over amorphous materials of all sorts, they were 1% high and 2% for 50 bond lengths, and 1% high and 13% for 53 coordination numbers. The index did no better than predicting no change. No formation energy or thermal conductivity was compared.", "properties": {"Young's modulus": {"bar": "missed, with an error in a change of 31%, against a bar of 22% and 143% for predicting no change", "least_change_taken_as_resolved": "37%"}, "dielectric constant κ": {"bar": "missed, with an error in a change of 23%, against a bar of 15% and 40% for predicting no change", "least_change_taken_as_resolved": "27%"}, "mean bond length": {"bar": "missed, with an error in a change of 2.7% among films, against a bar of 2% and 22% for predicting no change", "least_change_taken_as_resolved": "4%"}, "mean coordination number": {"bar": "missed, with an error in a change of 13% (15% among films), against a bar of 10% and 69% for predicting no change", "least_change_taken_as_resolved": "17%"}}, "failed": {"refractive index": "an error in a change of 76%, against a bar of 3.5% and 18% for predicting no change"}}, "caution": "Some of these results are doubtful; see the notes after them.", "atoms_in_the_cell": {"B": 55, "N": 21, "Si": 24}, "density_g_per_cm3": 2.446, "youngs_modulus_gpa": 210.804, "mean_coordination": 4.46, "mean_bond_length_angstrom": 1.855, "formation_energy_ev_per_atom": -0.138, "pressure_gpa": -5.686, "bulk_modulus_gpa": 121.158, "shear_modulus_gpa": 87.108, "hse06_gap_between_levels_at_gamma_ev": 0.618, "failures": ["It gave no response to a field. Its ε∞ was very uneven or far too large, as a level in the gap can make it, and is left out."], "structure_from_the_learned_potential": {"cubic_cell_side_angstrom": 10.199, "positions_angstrom": {"B": [[6.775, 5.607, 2.4], [0.579, 4.316, 3.414], [9.438, 3.145, 8.224], [3.509, 8.988, 8.024], [9.816, 3.67, 4.745], [4.275, 9.481, 0.598], [3.405, 5.543, 0.121], [8.614, 7.858, 2.662], [4.7, 6.203, 7.52], [3.896, 8.342, 9.547], [5.854, 7.129, 2.086], [1.367, 6.081, 6.324], [1.441, 7.087, 8.046], [8.434, 6.104, 2.675], [9.51, 1.295, 1.881], [5.671, 4.62, 1.429], [2.113, 3.395, 9.74], [8.599, 9.981, 4.479], [3.003, 1.321, 8.782], [0.233, 5.37, 4.996], [5.847, 6.329, 3.726], [8.245, 1.744, 9.922], [9.798, 0.231, 3.265], [1.172, 8.671, 5.074], [0.647, 6.116, 3.414], [0.41, 5.061, 7.258], [6.786, 7.307, 4.874], [7.524, 7.071, 1.544], [7.724, 8.512, 4.008], [8.175, 3.163, 4.641], [5.882, 8.124, 3.639], [2.085, 7.764, 6.474], [4.869, 7.797, 8.203], [4.95, 6.081, 0.829], [6.947, 3.302, 8.412], [8.587, 4.89, 5.184], [2.083, 6.385, 0.89], [2.43, 2.497, 3.732], [2.596, 7.063, 9.471], [7.475, 5.796, 4.116], [9.739, 5.196, 2.33], [0.546, 1.874, 9.865], [10.086, 8.831, 2.507], [4.258, 3.087, 0.019], [2.703, 0.232, 2.664], [0.126, 0.055, 4.952], [7.022, 8.564, 2.37], [3.895, 7.816, 6.606], [1.217, 9.721, 3.502], [1.196, 7.849, 3.452], [4.35, 6.666, 9.384], [2.159, 6.827, 2.54], [0.352, 7.087, 4.912], [1.101, 2.846, 1.55], [3.514, 5.969, 1.947]], "N": [[1.564, 3.27, 2.89], [8.2, 3.869, 8.042], [4.238, 1.882, 9.311], [8.301, 0.957, 0.961], [2.495, 2.751, 5.207], [6.318, 1.272, 3.064], [6.06, 0.152, 7.856], [5.094, 3.267, 1.273], [9.468, 2.075, 9.198], [3.358, 1.504, 3.031], [4.924, 3.479, 4.15], [5.546, 0.106, 0.553], [6.974, 2.205, 9.351], [1.011, 3.784, 0.394], [0.618, 0.979, 6.065], [1.862, 2.084, 9.181], [2.905, 0.121, 7.862], [0.419, 3.632, 7.44], [3.35, 4.125, 9.832], [3.146, 9.58, 1.53], [0.593, 1.547, 1.103]], "Si": [[1.925, 8.391, 0.982], [6.677, 8.72, 8.253], [9.199, 8.449, 5.724], [8.965, 3.313, 2.802], [5.42, 4.237, 7.173], [6.475, 4.137, 4.972], [4.175, 2.714, 5.744], [8.373, 5.348, 7.118], [0.866, 2.689, 5.942], [6.84, 0.224, 1.734], [10.128, 8.726, 8.123], [5.71, 1.036, 9.297], [6.62, 6.939, 6.816], [5.65, 0.688, 6.164], [4.95, 2.288, 2.763], [4.137, 5.294, 3.825], [0.376, 5.381, 0.619], [9.755, 6.402, 8.816], [9.882, 8.996, 0.386], [8.071, 7.67, 9.915], [7.315, 1.294, 4.597], [1.449, 9.972, 6.944], [5.011, 8.816, 5.231], [3.3, 5.917, 5.95]]}}, "structure_relaxed_by_dft": {"cubic_cell_side_angstrom": 10.199, "positions_angstrom": {"B": [[6.645, 5.588, 2.149], [0.579, 4.326, 3.401], [9.43, 3.123, 8.248], [3.516, 8.952, 8.006], [9.791, 3.815, 4.783], [4.271, 9.487, 0.589], [3.408, 5.483, 0.045], [8.526, 7.717, 2.695], [4.774, 6.264, 7.554], [3.855, 8.325, 9.574], [5.698, 7.061, 2.151], [1.414, 6.066, 6.367], [1.487, 7.063, 8.079], [8.309, 6.008, 2.446], [9.427, 1.323, 1.906], [5.556, 4.504, 1.373], [2.053, 3.317, 9.715], [8.556, 9.921, 4.567], [2.975, 1.257, 8.757], [0.395, 5.393, 4.951], [6.029, 6.186, 3.741], [8.19, 1.747, 9.934], [9.725, 0.205, 3.28], [1.205, 8.708, 5.083], [0.787, 6.093, 3.388], [0.404, 5.094, 7.343], [6.683, 7.292, 4.922], [7.415, 7.132, 1.44], [7.693, 8.41, 4.061], [8.075, 3.364, 4.542], [5.748, 8.008, 3.641], [2.107, 7.734, 6.52], [4.909, 7.873, 8.3], [5.023, 5.992, 0.761], [6.936, 3.329, 8.398], [8.68, 5.13, 5.155], [2.208, 6.335, 0.932], [2.376, 2.479, 3.723], [2.649, 7.039, 9.486], [7.943, 6.405, 4.145], [9.758, 5.236, 2.328], [0.484, 1.687, 9.842], [10.004, 8.77, 2.57], [4.206, 3.022, 10.176], [2.648, 0.217, 2.662], [0.13, 0.078, 4.94], [6.94, 8.524, 2.403], [3.942, 7.783, 6.64], [1.176, 9.728, 3.49], [1.196, 7.881, 3.423], [4.408, 6.645, 9.396], [2.187, 6.844, 2.547], [0.438, 7.132, 4.996], [1.038, 2.78, 1.539], [3.713, 6.066, 1.992]], "N": [[1.501, 3.219, 2.878], [8.194, 3.874, 8.025], [4.197, 1.842, 9.257], [8.214, 0.974, 0.974], [2.464, 2.792, 5.196], [6.294, 1.277, 3.087], [6.093, 0.21, 7.806], [4.981, 3.174, 1.257], [9.424, 2.033, 9.194], [3.307, 1.48, 3.055], [4.875, 3.428, 4.16], [5.536, 0.103, 0.538], [6.929, 2.248, 9.352], [1.026, 3.74, 0.421], [0.605, 1.044, 6.039], [1.813, 1.964, 9.204], [2.939, 0.08, 7.799], [0.42, 3.651, 7.492], [3.306, 4.071, 9.759], [3.153, 9.59, 1.533], [0.512, 1.483, 1.095]], "Si": [[2.057, 8.328, 0.92], [6.68, 8.772, 8.212], [9.339, 8.561, 5.902], [8.941, 3.374, 2.785], [5.385, 4.272, 7.119], [6.375, 4.288, 4.873], [4.135, 2.689, 5.737], [8.434, 5.376, 7.139], [0.83, 2.758, 5.942], [6.804, 0.216, 1.757], [0.096, 8.758, 8.175], [5.694, 1.042, 9.281], [6.649, 6.929, 6.847], [5.614, 0.699, 6.145], [4.894, 2.23, 2.764], [4.217, 5.222, 3.834], [0.502, 5.338, 0.679], [9.845, 6.412, 8.946], [10.02, 8.973, 0.409], [8.134, 7.774, 9.864], [7.293, 1.359, 4.619], [1.446, 10.027, 6.907], [4.947, 8.81, 5.22], [3.353, 5.895, 6.005]]}}, "notes_on_the_results": {"known_limit": "A later test found that the cells of amorphous B₅₅Si₂₄N₂₁ at 2.446 g/cm³ (a packing of 91) have partly unmixed. On average, N is 39% of the atoms in a cell's richer half and 3% in the other, where a random mix would give about 28% and 14%. The means over the cells may therefore depend on their size, and needn't be a uniform film's. "}, "run_times": ["melt and quenches on learned NEPs in LAMMPS, and an anneal on PET-MAD-S 1.6, 6 runs (100 atoms): 4,373 to 6,270 s each on 4 vCPUs (AMD EPYC, Intel Xeon).", "r²SCAN+rVV10 relaxation in VASP, 6 runs (100 atoms): 474 to 744 s each on 16 vCPUs (AMD EPYC, Intel Xeon).", "r²SCAN response to a field in VASP (100 atoms): 1,481 s on 16 vCPUs (Intel Xeon).", "r²SCAN+rVV10 force constants in VASP (100 atoms): 449 s on 16 vCPUs (Intel Xeon).", "r²SCAN+rVV10 elastic constants in VASP, 6 runs (100 atoms): 659 to 1,401 s each on 16 vCPUs (AMD EPYC, Intel Xeon).", "HSE06 levels in VASP, 4 runs (100 atoms): 60 to 103 s each on 16 vCPUs (AMD EPYC).", "r²SCAN optical spectrum in VASP, 4 runs (100 atoms): 214 to 312 s each on 16 vCPUs (AMD EPYC).", "r²SCAN response to a field in VASP, with no result, 3 runs: 1,584 to 3,351 s each on 16 vCPUs (AMD EPYC, Intel Xeon)."]}